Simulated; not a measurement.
{"formula": "BaTe2O6", "space_group": "Cmcm", "property": "point defect", "of": {"defect": "N on O's site", "site": ["O", "4c", 0, 0.953, 0.25]}, "method": {"name": "r²SCAN supercell at one k-point, searched from several starting structures in PBEsol, corrected for its size, and set against HSE06's band edges", "program": "VASP 6.6.1, with our DFT code for the band edges and the permittivity, and pydefect 0.10.1 for the correction", "known_error": "Twenty-four acceptors' levels were 0.26 eV from measured ones on average, and mostly too deep; formation energies were 0.5 eV off for Schottky and Frenkel pairs, nearly all in halides, and a like calculation of neutral oxygen vacancies was 0.8 eV off."}, "notes": ["N₂ and O₂ are taken as no richer than at 1000 K and 1 bar, and all else is at 0 K.", "The remaining notes are on the crystal's structure and ground state.", "The gap in r²SCAN is typically 20 to 30% too narrow, by our tests."], "caution": "Some of these results are doubtful; see the notes after them.", "values": {"host_band_gap_eV": 3.33, "stable_charges": null, "transition_levels": [{"charges": "+3/+1", "above_valence_band_eV": null, "below_conduction_band_eV": null}, {"charges": "+1/0", "above_valence_band_eV": null, "below_conduction_band_eV": null}, {"charges": "0/-1", "above_valence_band_eV": 1.06, "below_conduction_band_eV": 2.27}], "formation_energy_with_fermi_level_at_valence_band_top_eV": {"+3": 1.41, "+2": 2.68, "+1": null, "0": 4.44, "-1": 5.5}, "formation_energy_with_fermi_level_in_mid_gap_eV": 3.84, "growth_for_these_energies": {"favours_the_defect": "most", "chemical_potentials_from_elements_at_0_K_eV": {"N": -1.03, "O": -1.23}, "in_equilibrium_with": ["N₂ gas at 1000 K and 1 bar", "solid BaTe₃O₇ from the Materials Project", "solid Ba₃Te₄O₁₁ from the Materials Project"]}, "unpaired_electrons": {"+3": 0, "+1": 0, "0": 1, "-1": 0}, "capture_of_a_carrier": {"charge_before": 0, "captures": "electron", "zero_phonon_line_eV": 2.27, "relaxation_energy_eV": 1.02, "mean_phonon_energy_meV": 59, "huang_rhys_factor": 17.3, "classical_barrier_to_nonradiative_capture_eV": 0.39, "emission_peak_if_radiative_eV": 1.25, "emission_width_at_300_K_eV": 0.64}}, "structure": {"cell": {"a": 5.598, "b": 12.87, "c": 7.363}, "sites": [["Ba", "4c", 0, 0.2796, 0.25], ["Te", "4a", 0, 0, 0], ["Te", "4c", 0, 0.5852, 0.25], ["O", "4c", 0, 0.7272, 0.25], ["O", "4c", 0, 0.953, 0.25], ["O", "16h", 0.2362, 0.1051, 0.0449]], "relaxed_in": "r²SCAN", "starting_structure": "a calculated one from the Materials Project"}, "ground_state": {"method": "r²SCAN", "program": "our DFT code", "energy_above_hull_meV_per_atom": 0, "magnetic_order": "none"}, "notes_on_the_results": {"notes": ["Charges from +3 to −1 were calculated, in a supercell of 72 atoms whose images lie 10.2 Å apart. There, at one mean-value k-point, away from Γ, VASP relaxed 17 defect structures with PBEsol, and then, with r²SCAN, the best at each charge that the defect held. A relaxation stops, often at its first step in the second functional, once it is predicted to gain under 4 meV more in the first or 8 meV in the second, and that gain is counted. One that runs out of steps may have up to 50 meV left. The size correction (after Kumagai and Oba) uses a static permittivity of 10 to 38 by axis. Of three sites it is on the one that is lowest at a charge of −1, by 0.08 and 1.24 eV in PBEsol. Its other charges were started only there, and on another site its levels may differ.", "Aligned by the mean electrostatic potential, HSE06's valence-band top lies 0.57 eV below r²SCAN's, and its conduction-band bottom 0.30 eV above r²SCAN's, whose gap is 2.46 eV with the supercell's settings. These values leave out spin–orbit coupling, which hardly changes the ground state's gap. Unless it is said below, a deep level stays put while those edges move, so its depth changes by that edge's shift.", "At a charge of −1, it has 2 Te at 1.92 Å, where O had 2 Te at 1.94 Å. At a charge of 0, with one unpaired electron and 72% of the atoms' spin on one N, it has 2 Te at 2.01 Å, where O had 2 Te at 1.94 Å. At a charge of +3, it has 1 O at 1.36 Å and 1 Te at 2.10 Å, where O had 2 Te at 1.94 Å (of which 1 Te is now 2.24 Å away), and lies 0.8 Å off the site, and one O atom has moved 2.2 Å off its site.", "At a charge of +1 it or the atoms near it can rearrange, but the best such structure that was found misses being stable by 0.25 eV where it comes nearest: it has 1 O at 1.39 Å and 2 Te at 2.05 to 2.13 Å, where O had 2 Te at 1.94 Å, and lies 0.6 Å off the site, and one O atom has moved 2.4 Å off its site.", "At a charge of 0 the defect can capture an electron from the conduction-band bottom, which frees 2.27 eV. The atoms then move, by 2.9 amu^½ Å in mass-weighted distance, and give 1.02 eV to phonons, so the emission peaks at 1.25 eV. Of that relaxation, 0.37 eV is the correction for the cell's size, mostly for the ions' polarisation beyond it. The motion and its forces are only those within the cell. By the forces that set off that motion, the phonons' mean energy is 59 meV, and so the Huang–Rhys factor is 17. That makes the band 0.58 eV wide at half its height in the cold, and 0.64 eV at 300 K. The two states' parabolas cross 0.39 eV up, which is the classical barrier to capture without light. Any error in HSE06's gap passes into these energies. Stiff modes rule the phonons' mean energy, so the Huang–Rhys factor is a lower bound. The electron is taken from its band's edge, though by this method it first traps itself in this crystal, by 0.53 eV, which would lower the zero-phonon line by as much. In our tests in GaN, this method's emission peaks were 0.15 to 0.9 eV too low.", "The closed shell at a charge of +1 came out unstable beside a stable open one, from whose structure it wasn't started. So a lower form or spin of it may have been missed, and its energy and levels aren't settled.", "These numbers aren't settled, and are only for information. The charges that came out stable are +3, 0 and −1. With the Fermi level at the valence-band top, the formation energy came out at 3.69 eV at a charge of +1. Counted from the valence-band top, the runs put the level (+3/0) at 1.01 eV.", "Only the nearest neighbours are listed, so longer bonds may be left out. HSE06 often makes so wide a gap too narrow, by a few tenths of an eV or, in the widest, by over 2 eV, so levels may lie further from one edge or both than is given, and one just inside the true gap may be missed. The edges' error also passes into the formation energies of charged states, and of those with a shallow or localised carrier."]}, "run_times": {"this_property": ["Our DFT code, r²SCAN single point (18 atoms, 45 k-points): 13 s on 4 vCPUs (AMD EPYC).", "Our DFT code, HSE06 single point with band energies (18 atoms, 45 k-points, bands at 2 k-points): 80 s on 16 vCPUs (AMD EPYC).", "Our DFT code, r²SCAN single point with band energies (18 atoms, 96 k-points, bands at 4 k-points): 17 s on 4 vCPUs (AMD EPYC).", "Our DFT code, r²SCAN DFPT Γ-point phonons, permittivity and Born charges with their ground state (18 atoms, 72 k-points, further k-points of its own for the field's response): 59 s on 16 vCPUs (AMD EPYC).", "pydefect, finite-size charge corrections, 20 runs: 2 to 3 s each on 4 vCPUs, summing to 45 s.", "Its runs, timed or not, include those on the perfect crystal, and any on an element, but not those behind its hull of competing phases."]}}